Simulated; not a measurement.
{"step": "Al(CH3)2Cl* → Al(CH3)2* + Cl*", "covered_by": "Br*, 9 in the cell, or 7.7 a nm²", "face": "Al₃Sc(111)", "about": "Part of a network of reactions for the thermal atomic layer deposition of Al3Sc on itself. The slab was cut from the crystal at rev-vdW-DF2's lattice (a = 4.094 Å), and is 7.3 Å thick, with its lowest 50% of atoms held and Al and Sc outermost. In rev-vdW-DF2 it had the lowest surface energy of 9 endings of 5 low-index faces that aren't polar, each in its smallest cell, at chemical potentials midway between those of the film's equilibria with its two neighbouring solids. In rev-vdW-DF2's tests of this slab with Cl, CO and an adatom, a finer k-mesh than the energies' moved an energy of adsorption by up to 0.03 eV (2.3%), a wider cell (where the site was the same) by 0.04 eV (2.8%), and more held layers by 0.11 eV (7.6%), where the percentages are of those energies' mean size.", "method": "Plane-wave PAW DFT in our DFT code. rev-vdW-DF2 made the structures and vibrations, from starts that learned potentials proposed, and r²SCAN+rVV10, optB88-vdW and RPBE are single points on those structures. optB88-vdW is close kin to rev-vdW-DF2, so their agreement shows little. RPBE has no dispersion, so it binds large fragments too weakly, to the slab and to each other. A star marks what is adsorbed. Energies are electronic, with no zero-point energy unless they say so. PET-MAD ran with D3 dispersion. The slab is Al48Sc16, with its lowest 32 atoms held, in a cell of 1.16 nm² by 27.5 Å, with a dipole correction. Its k-mesh is 2×2 shifted for structures and 3×3 shifted for energies, which are extrapolated from a Gaussian smearing of 0.2 eV. Each energy had a search for lower electronic states. rev-vdW-DF2's also tested for a magnet, and the other methods have spin only where it found one. In a bond or a structure the slab's atoms are marked (s) and the layer's (l), and z is from the slab's highest atom under the layer alone. Atoms count as bonded within 1.22 times the sum of their covalent radii plus 0.1 Å, and hollows of different stacking aren't told apart. Wavenumbers are with the slab held still, so by the reduced mass the stretch of a bond to one of its atoms is too low, by up to about half where that atom is much the lighter. The layer is held still too, so the stretch of a heavy atom's bond to one of its light atoms can be several times too low. The layer's copies are spectators, and whatever the equation names is added to them. Every structure has that same count, which stay whole on the slab but are arranged anew, and its energy is taken against the layer alone, as its own search arranged it, which needn't be the lowest way. What is added can squeeze the spectators into the rest of a small cell, which can cost more than on a wide face at this coverage. Only a metal atom that is added, bare or in a complex, may bond to spectators, and not if one of its ligands is their like. Any other bond to one counts as another species, and so as another step. Whether such a layer would form, or last at a process's temperature, isn't tested here. Each reactant and product is at its lowest found, in a cell of its own with the whole layer. But Al(CH3)2Cl* was sought by landing the free molecule, so a lower form may lie behind a barrier. A path may pass through such a form, and the values still count from the given one.", "the_layer_alone_in_rev-vdW-DF2": {"copies_by_their_bonds": {"Br to 1 Al and 1 Sc": 6, "Br to 2 Al and 1 Sc": 3}}, "search": "The learned potential PET-MAD began 18 scans and 40 guesses with the bonds half made, tried tops in 64 further arrangements of the spectators, and refined the lowest. DFT tried 1 of its lowest paths, and a lower one may exist. Moves between sites, of the spectators too, are taken to be faster than the step.", "known_errors": ["Against 15 barriers of small molecules on Ru, Rh, Ir and NiAl, derived from measurements (three are those of functionals that match molecular beams, one of them RPBE), the mean absolute error was 0.41 eV (46% of the mean size) in rev-vdW-DF2, 0.50 (55%) in r²SCAN+rVV10, 0.35 (39%) in optB88-vdW and 0.16 (18%) in RPBE. On average rev-vdW-DF2 put the 7 from the gas 0.56 eV (77%) too low, the 5 splittings on the surface 0.29 eV (31%) too low and the 3 recombinations 0.28 eV (22%) too high. In rev-vdW-DF2, 29 differences between them of over 0.2 eV (0.87 on average) were 58% off, and 86% had the right sign. So rev-vdW-DF2 missed our pass mark (0.2 eV and 25%, with differences under 50% off and 85% right in sign). RPBE met it. Trends between faces are barely tested. No measured case had a halogen, a precursor or a large ligand, or was on Mo or a silicide.", "In all 26 whole reactions that were checked against tabulated enthalpies (of metal halides, carbonyls and RuO₄), all four methods put the way from the gaseous precursor to the film too far uphill, by a mean 1.6 to 1.9 eV a molecule (47% to 57% of the mean size). Their spread doesn't show this error, and how it's shared among the steps is unknown.", "That check is of clean faces. Among spectators only two values were checked, water's binding among O on Ru and CO's barrier to burning among O on Rh (with 0.44 of a layer, against the measured 0.5), and the mean absolute error was 0.18 eV (20% of the mean size) in rev-vdW-DF2, 0.33 (37%) in r²SCAN+rVV10, 0.18 (21%) in optB88-vdW and 0.27 (30%) in RPBE. These are too few for a pass.", "A lower arrangement may exist. A fragment that is no step's reactant has seldom had such a start.", "Of 161 random states and tops on covered faces, a search twice as long from another seed found one lower by over 0.1 eV for 29 (18%), by 1.12 eV at most, and only a higher one for 25. It found one for 1 of the 2 that had none.", "In 14 random cases with no spin in the narrower cells, VASP's r²SCAN+rVV10 gave the saddles' heights over their two ends within 0.008 eV of this program's on average (1.0% of their mean size), and 0.04 eV at worst."], "outcome": "The top is a saddle that was converged on DFT's forces, with a negative curvature along its mode. DFT relaxations from its two sides gave the structures before and after it. Those could stop at 0.05 eV/Å, so either may be a shelf and no true minimum. The saddle's mode hardly changes the reacting Al–Cl distance, so it's mainly another motion, such as a turn, a slide or an approach to the slab.", "top_above_the_reactants_eV": {"covered": {"rev-vdW-DF2": 1.02, "r²SCAN+rVV10": 1.0, "optB88-vdW": 1.03, "RPBE": 1.64, "range": "0.64 eV, 55% of their mean size (0.03 eV without RPBE)"}}, "top_above_the_free_molecule_eV": {"covered": {"rev-vdW-DF2": 0.52, "r²SCAN+rVV10": 0.47, "optB88-vdW": 0.4, "RPBE": 1.81, "range": "1.41 eV, 176% of their mean size (0.12 eV without RPBE)", "signs": "agree"}}, "rates": {"about": "By transition-state theory, at kT/h over the highest in free energy of the top and the two sides, with no tunnelling, diffusion or count of equivalent paths. Where two fragments meet, a constant is per site, and is to be multiplied by both coverages. The adsorbate's atoms vibrate harmonically on a rigid slab, with imaginary modes and those under 50 cm⁻¹ raised to that, which understates the entropy of what is loosely bound. They leave out the layer's own vibrations and the entropy of its arrangements. The products apart have no energy here, so no rise to them is counted.", "°C": [200, 300, 400], "forward": {"rev-vdW-DF2_zero_point_change_to_the_top_eV": 0.02, "rev-vdW-DF2_prefactor_over_the_top_at_300_°C_per_s": "6.0e+10", "log10_rate_constant_per_s": {"rev-vdW-DF2": [-0.2, 1.7, 3.0], "r²SCAN+rVV10": [-0.1, 1.8, 3.1], "optB88-vdW": [-0.4, 1.6, 2.9], "RPBE": [-6.9, -3.8, -1.7], "range": [6.8, 5.6, 4.8], "range_without_RPBE": [0.3, 0.2, 0.2]}}, "from_the_gas": {"about": "Of an ideal gas that is trapped at every collision, and then either leaves or takes this step, on 15 sites a nm². It assumes a free way to where the path begins, which may be a ready hole in the layer, so the real chance may be orders of magnitude lower.", "collisions_per_site_and_s_at_10_Pa": [8400.0, 7600.0, 7000.0], "log10_chance_per_collision_if_the_way_in_is_free": {"rev-vdW-DF2": [-12.4, -11.2, -10.3], "r²SCAN+rVV10": [-11.7, -10.7, -9.9], "optB88-vdW": [-11.0, -10.1, -9.4], "RPBE": [-26.1, -22.5, -20.0], "range": [15.1, 12.4, 10.6], "range_without_RPBE": [1.4, 1.1, 0.9]}}}, "in_rev-vdW-DF2": {"apart": {"Al(CH3)2Cl*": "it lies clear of the slab; Al to a spectator's Br"}, "along_the_path": {"before": {"eV_against_the_top_on_the_structures_mesh": -0.45, "parting_Al1–Cl10_Å": 2.32, "bonded": "Cl to 1 Al; Al to a spectator's Br"}, "top": {"eV_against_the_top_on_the_structures_mesh": 0.0, "parting_Al1–Cl10_Å": 3.2, "bonded": "Cl to 1 Al and 1 Sc; Al to a spectator's Br"}, "after": {"eV_against_the_top_on_the_structures_mesh": -0.05, "parting_Al1–Cl10_Å": 3.34, "bonded": "Cl to 1 Al and 1 Sc; Al to a spectator's Br (×2)"}}, "at_the_top": {"bonds_to_the_slab_Å": {"Cl10–Al(s)": [2.25], "Cl10–Sc(s)": [2.65]}, "own_bonds_Å": {"Al1–C2": 1.95, "Al1–C6": 1.95}, "bader_charge_e": -0.03, "bader_charges_e": {"Al1": 2.19, "C2": -0.73, "C6": -0.74, "Cl10": -0.83}, "work_function_eV": {"the_layer_alone": 4.85, "with_it": 4.55}, "wavenumbers_cm-1": "16 68 91 117 124 150 153 161 180 186 241 265 570 596 612 680 705 727 1176 1184 1389 1395 1397 1406 2923 2928 2997 2998 3028 3051", "to_the_nearest_spectators_Å": ["Al1–Br(l) 2.41", "H9–Br(l) 2.91", "H9–Br(l) 2.93"], "structure_Å": "Al1 0.00 0.00 4.01; C2 0.35 1.67 4.96; H3 -0.51 2.35 4.92; H4 1.23 2.20 4.57; H5 0.53 1.43 6.02; C6 -1.03 -1.47 4.76; H7 -2.08 -1.19 4.95; H8 -0.58 -1.71 5.74; H9 -1.02 -2.38 4.15; Cl10 0.01 2.36 1.85; Sc(s) -0.98 4.03 0.05; Al(s) 0.56 1.52 -0.17; Br(l) 1.84 -0.76 2.67; Br(l) -2.95 -2.70 2.00; Br(l) 0.08 -4.21 2.15"}}, "notes": ["On the clean face's lowest proposed path DFT found no saddle, as it only falls towards the products, so there is no top to compare.", "Al(CH3)2Cl* is bound differently on the clean face (Al to 2 Al and 1 Sc; Cl to 1 Sc), so the two faces' values are of unlike states.", "In RPBE the reactant lies above the free molecule at this structure, so barriers and rates from that state mean little there."], "doubts": ["The barrier to getting through the layer from the gas has no estimate here, and may be what limits this step.", "Some of these results are doubtful; see the notes after them."], "notes_on_the_results": {"doubts": ["In rev-vdW-DF2 2 of 5 starts of Al(CH3)2Cl* on the clean face didn't stay as they were. The lowest of those became Al(CH3)2* + Cl*, 0.12 eV below the given state, which may be short-lived.", "On a rigid slab the saddle has no imaginary mode, so its lowest one is left out of the rates."]}, "run_times": ["a search for a fragment's layers with the learned potential PET-MAD (80 atoms): 1,519 s on 16 vCPUs (AMD EPYC).", "anneals by molecular dynamics, and relaxations with a learned potential, and not DFT (73 atoms): 122 s on one shared H100.", "relaxations with a learned potential, and not DFT (73 atoms): 1 s on one shared H100.", "rev-vdW-DF2 relaxation of a slab in our DFT code, 4 runs (73 atoms): 44 to 77 s each on 16 vCPUs (AMD EPYC).", "rev-vdW-DF2 single point on a slab in our DFT code, with a search for lower electronic states, 4 runs (73 to 83 atoms): 17 to 281 s each on 16 vCPUs (AMD EPYC, Intel Xeon).", "a search for a fragment's poses with the learned potential PET-MAD (74 atoms): 777 s on 16 vCPUs (AMD EPYC).", "a search for a step's saddles with the learned potential PET-MAD, 2 runs (74 to 83 atoms): 800 to 1,100 s each on 16 vCPUs (AMD EPYC, Intel Xeon).", "a search for a fragment's poses among spectators with the learned potential PET-MAD (83 atoms): 601 s on 16 vCPUs (Intel Xeon).", "rev-vdW-DF2 search for a saddle and its ends in our DFT code, with the learned potential PET-MAD choosing the steps (83 atoms): 270 s on 16 vCPUs (AMD EPYC).", "r²SCAN+rVV10 single point on a slab in our DFT code, with a search for lower electronic states, 2 runs (73 to 83 atoms): 118 to 309 s each on 16 vCPUs (AMD EPYC, Intel Xeon).", "optB88-vdW single point on a slab in our DFT code, with a search for lower electronic states, 2 runs (73 to 83 atoms): 30 to 121 s each on 16 vCPUs (AMD EPYC, Intel Xeon).", "RPBE single point on a slab in our DFT code, with a search for lower electronic states, 2 runs (73 to 83 atoms): 20 to 45 s each on 16 vCPUs (AMD EPYC).", "rev-vdW-DF2 force constants of an adsorbate by finite differences in our DFT code, 2 runs (83 atoms): 303 to 371 s each on 16 vCPUs (AMD EPYC)."]}